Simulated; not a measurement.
{"formula": "Zr", "space_group": "P6_3/mmc", "property": "sound speeds, the Debye temperature, and rough estimates of the thermal conductivity", "method": {"name": "Christoffel's equation for sound, starting from the crystal as relaxed in PBE", "program": "dft", "run_in": "PBE", "by_quantity": ["Debye temperature, longitudinal speed of sound, transverse speed of sound: PBE, from the elastic constants"], "in_general": "The elastic constants, from strained cells in the ground state's own method, give the speeds and the Debye temperature. Cahill's model gives the conductivity of a glass, and Slack's formula a rough one for the crystal, with no scattering calculated and the anharmonicity guessed from Poisson's ratio. In our test on 51 measured crystals, with r²SCAN's elastic constants, Slack's was typically off by a factor of 2.6, either way. The ground state's own program gives the stresses. Our own scripts fit the elastic constants to them, and apply the published formulas."}, "values": {"longitudinal_sound_speed_of_a_polycrystal_in_km/s": 4.65, "shear_sound_speed_of_a_polycrystal_in_km/s": 2.32, "Debye_mean_of_the_sound_speeds_in_km/s": 2.59, "highest_sound_speed_in_any_direction_in_km/s": 5.03, "lowest_sound_speed_in_any_direction_in_km/s": 1.99, "acoustic_impedance_of_a_polycrystal_in_MRayl": 30.1, "Debye_temperature_from_the_elastic_constants_in_K": 269, "least_lattice_thermal_conductivity_at_300_K_by_Cahill's_model_in_W/(m_K)": 0.59, "lattice_thermal_conductivity_at_300_K_by_Slack's_formula_in_W/(m_K)": null}, "structure": {"cell": {"a": 3.232, "c": 5.172}, "sites": [["Zr", "2c", "1/3", "2/3", 0.25]], "relaxed_in": "PBE", "starting_structure": "a measured one from the Crystallography Open Database"}, "notes_on_the_results": {"notes": ["Sound, from the elastic constants by the DFT code's PBE: in a polycrystal 4.65 km/s lengthwise and 2.32 in shear, from a bulk modulus of 93.6 GPa, a shear modulus of 34.7 GPa and a density of 6.48 g/cm³. Its acoustic impedance is 30.1 MRayl.", "The three waves' speeds in km/s are 4.73, 2.52 and 1.99 along a; 5.03, 1.99 and 1.99 along c. Over all directions they range from 1.99 to 5.03.", "Debye temperature: 269 K, from a mean speed of 2.59 km/s, which is over the single crystal's directions and weights the slowest waves most.", "Cahill's model gives 0.59 W/(m K) at 300 K for the conductivity that its lattice would have as a glass, which is roughly the least that it could have.", "In PBE it is a metal, whose electrons carry and scatter heat, so Slack's estimate is left out."]}, "run_times": {"this_calculation": ["PBE relaxation in a fixed cell for the elastic constants, 2 runs (2 atoms, 10,000 k-points, 1 step): 3 to 4 s each on 4 vCPUs (AMD EPYC).", "PBE relaxation in a fixed cell for the elastic constants, 2 runs (2 atoms, 10,000 k-points): 23 s (3 steps) and 28 s (4 steps) on 16 vCPUs (Intel Xeon).", "Together these used 14 vCPU-minutes."]}}